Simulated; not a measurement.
{"formula": "HfRhAl", "space_group": "P-62m", "property": "electric field gradients and quadrupole couplings", "method": {"name": "r²SCAN", "program": "dft", "known_error": "In our tests on 74 crystals, 83 quadrupole couplings of various elements lay typically 10% from the measured ones, and within 25% four times in five, though small ones can be far off."}, "notes": ["The gradients are for atoms at rest. Vzz is the tensor's principal value of largest size. A coupling is the size of eQVzz/h, for the isotope's tabulated quadrupole moment Q (Stone, IAEA, INDC(NDS)-0833, 2021). A site's number counts its element's sites in the structure's order.", "Spin–orbit coupling is left out, which can move the gradients at and beside Hf. In our tests it moved some heavy elements' by next to nothing, and Bi's in Bi₂Se₃ by over half."], "caution": "Some of these results are doubtful; see the notes after them.", "values": {"sites": {"Hf": {"Vzz_1e21_V_per_m2": 10.3, "asymmetry": 0.04, "isotope": "177Hf", "quadrupole_coupling_size_MHz": 837, "highest_NQR_line_MHz": 179}, "Rh1": {"Vzz_1e21_V_per_m2": 8.55, "asymmetry": 0.0}, "Rh2": {"Vzz_1e21_V_per_m2": 15.8, "asymmetry": 0.0}, "Al": {"Vzz_1e21_V_per_m2": 0.91, "asymmetry": 0.22, "Vzz_axis": "along c", "isotope": "27Al", "quadrupole_coupling_size_MHz": 3.23, "highest_NQR_line_MHz": 0.959}}}, "structure": {"cell": {"a": 7.174, "c": 3.392}, "sites": [["Hf", "3f", 0.4035, 0, 0], ["Rh", "1a", 0, 0, 0], ["Rh", "2d", "1/3", "2/3", 0.5], ["Al", "3g", 0.7402, 0, 0.5]], "relaxed_in": "r²SCAN", "starting_structure": "a calculated one from the Open Quantum Materials Database"}, "ground_state": {"method": "r²SCAN", "program": "dft", "energy_above_hull_meV_per_atom": 9, "magnetic_order": "none"}, "notes_on_the_results": {"notes": ["By Löwdin's projections, Al's p orbital along the axis of Vzz holds 0.76 electrons, and the two across it 0.82 each on average. These counts move charge from anions to cations, so they compare only between sites with like neighbours, and to about 0.03 electron. In our tests an imbalance of under 0.2 electron followed the gradient poorly.", "At Hf, Rh1 and Rh2, a coarser mesh of k-points may change the gradient by up to a quarter, or by 0.04 × 10²¹ V/m² where it is small.", "The remaining notes are on the crystal's structure and ground state.", "The crystal lies 9 meV per atom above another structure of this formula, one from our own calculations in space group Pnma."]}, "run_times": {"this_property": ["r²SCAN single point with electric field gradients (9 atoms, 3,456 k-points): 25 s on 16 vCPUs (AMD EPYC).", "r²SCAN single point with electric field gradients (9 atoms, 1,539 k-points): 44 s on 4 vCPUs (AMD EPYC).", "r²SCAN single point (9 atoms, 686 k-points): 31 s on 4 vCPUs (AMD EPYC).", "Together these used 12 vCPU-minutes."]}}